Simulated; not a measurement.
{"material": "amorphous SiO₂/largely crystalline HfO₂ with an oxide layer of 50% Ag and 50% Sr, at 10.9×10¹⁴ cations/cm²", "family": "thinner and thicker dipole layers between amorphous silica and largely crystalline hafnia", "design": {"dopant": "Ag", "codopant": "Sr", "share": 50, "cations": 12}, "added_cations_1e14_per_cm2": {"Ag": 5.44, "Sr": 5.44}, "method": "Learned potentials made this structure. NEP89 quenched the two films, and PET-MAD relaxed them, and then, with every mass set to 25 u, melted the middle of the stack at 5000 K, held it at 3200 K for 4.5 ps, cooled it to 1400 K in 9 ps and then to 100 K, and relaxed it. r²SCAN at 500 eV (PAW, Γ point, dipole correction) then relaxed it for up to 12 steps, towards 0.12 eV/Å. Atoms tagged 0 stayed where the potentials put them, and those tagged 2 moved as one body. The undoped stacks' and crystalline oxides' values were calculated beforehand in the DFT code, with the same PAW files. A threshold shift is the vacuum step of a blank, which is the same stack with a layer of HfO₂, less this stack's. The blank's layer has as many cations as this one. What HSE06 adds to the blank is taken from a blank with eight. No cell was tested for whether bonds still join the silica to the hafnia.", "check_against_measurements": "At this dose the method failed its check. With La, Al and Y, mean shifts from the blank were 0.37 V off, where predicting no shift gives 0.29, though the three came out in the measured order. From the stack with no layer, which wasn't the check's zero, they were 0.20 V off. The measured values were interpolated or scaled from other doses, and the other elements and quantities are unchecked at this one. No measured shift was compared for Ag. Measured with Sr alone, in other stacks: the most negative of five caps of unknown dose (Kirsch et al., Applied Physics Letters, 2008), whose shifts were 0.25 to 0.6 V in size (Sivasubramani et al., VLSI Symposium 2007).", "limits": "There is no silicon channel, gate metal or fixed charge, and the layer was put at the interface by hand. The potentials have no explicit long-range electrostatics. PET-MAD's energies favour large dipoles more than r²SCAN's do, so it probably exaggerates differences between layers. The slab's free faces can set its gap. The melt's height is fixed by an assumed volume for each oxide, which the added thickness mostly repeats.", "note": "This is one small glass. Its step scatters from glass to glass by 0.6 to 1.2 V, depending on the layer, so only the mean of many is a prediction. A state's shares are as the DFT code divides it among the atoms, and another division would give other shares.", "zero_of_the_shifts": "The blank only adds HfO₂ to HfO₂, which should shift nothing, yet its vacuum step lies 0.41 ± 0.05 V from that of the stack with no layer, for an unknown cause. So the zero of these shifts is unsure by about that much, and those from the blank were mostly more negative than the measured ones.", "threshold_shift_of_all_cells_V": {"mean": -1.502, "standard_error": 0.084, "cells": 121, "mean_from_the_stack_with_no_layer": -1.075}, "r2SCAN": {"vacuum_step_hafnia_less_silica_eV": -0.335, "slab_gap_eV": 2.265, "highest_filled_state_shares": {"O": 0.55, "Si": 0.0, "Hf": 0.03, "Ag": 0.41, "Sr": 0.0}, "lowest_empty_state_shares": {"O": 0.38, "Si": 0.03, "Hf": 0.02, "Ag": 0.54, "Sr": 0.03}, "threshold_shift_V": -1.504, "largest_force_left_eV_per_angstrom": 0.111, "dopants": {"Ag": {"effective_coordination_number": 2.35, "oxygen_bond_angstrom": 2.189, "share_of_its_oxygens_on_Si": 0.38, "share_of_its_oxygens_on_Hf": 0.62}, "Sr": {"effective_coordination_number": 5.23, "oxygen_bond_angstrom": 2.564, "share_of_its_oxygens_on_Si": 0.44, "share_of_its_oxygens_on_Hf": 0.67}}, "Si_O_Si_bridges": 43, "oxygens_on_one_Si": 10, "O_O_bonds": 0}, "structure_from_the_learned_potentials": {"cell_angstrom": [10.5, 10.5, 30.0], "elements": "O O O O O Si Si O O O O O O O Si O O Si O O O Si Si Si Si O O Si O O O Si O Si O O O O O O O Si O O O Si O Si O O Si Si O O Si O Si O O Si Si O O O Si O Si O O Si O Si O O O O Hf Hf O Hf Hf O O O O O O O O Hf O O Hf Hf O Hf O Hf Hf O O O Hf O Hf Hf O Hf O Hf O O O O Hf O Hf Hf O Hf O Hf O Hf O O O O O O O O O O O O O O O Hf Hf Hf O O O Ag Ag O Sr Sr Sr O O Sr O Sr O Ag O O Ag O Ag Ag Sr", "tags": "000100001100000111100001011101001111100100100110101111101101001110011110211212212211111222212122211111211222112122121222111211122212112221212112111111111111111111111", "positions_angstrom": [[8.595, 2.858, 5.237], [7.49, 2.323, 7.547], [4.572, 2.184, 7.831], [4.947, 6.281, 12.054], [8.938, 7.068, 8.488], [7.246, 3.088, 6.138], [4.482, 1.883, 6.242], [7.182, 4.684, 6.42], [7.255, 2.896, 11.198], [4.62, 10.448, 9.696], [0.291, 10.341, 7.901], [3.583, 8.041, 5.785], [9.866, 8.601, 6.195], [5.073, 6.066, 6.349], [10.054, 2.414, 5.839], [9.484, 3.914, 12.032], [2.399, 6.284, 11.884], [4.062, 1.47, 9.239], [2.494, 0.886, 9.34], [5.875, 2.416, 5.558], [7.478, 7.368, 6.387], [3.532, 6.531, 6.389], [8.811, 2.454, 8.469], [4.892, 7.458, 13.298], [6.568, 6.095, 6.924], [8.9, 3.766, 9.37], [2.455, 8.631, 10.367], [3.972, 2.401, 12.05], [2.935, 6.519, 7.91], [3.477, 4.967, 9.957], [10.207, 0.818, 5.501], [3.209, 9.513, 6.373], [3.812, 4.022, 12.42], [10.118, 9.218, 11.884], [0.23, 10.195, 12.967], [7.316, 2.978, 16.195], [8.967, 1.146, 9.388], [2.65, 5.409, 5.575], [6.499, 6.269, 8.545], [4.318, 2.469, 10.459], [4.184, 0.282, 5.997], [2.167, 3.931, 6.116], [1.206, 6.198, 9.655], [8.343, 9.506, 8.014], [10.048, 2.59, 7.449], [7.679, 6.752, 9.56], [5.427, 1.985, 12.729], [9.527, 10.202, 8.911], [7.902, 5.616, 10.721], [0.786, 3.398, 5.413], [3.703, 5.38, 11.526], [8.543, 4.062, 16.406], [9.99, 9.55, 10.299], [3.595, 8.318, 13.431], [1.641, 7.277, 10.83], [2.064, 4.099, 7.751], [3.092, 9.833, 9.461], [5.227, 6.582, 14.656], [1.741, 9.798, 5.777], [8.407, 4.048, 10.877], [8.673, 8.107, 7.219], [3.147, 9.31, 7.975], [0.392, 7.758, 11.755], [6.175, 8.409, 12.851], [7.15, 8.994, 11.717], [3.262, 2.797, 5.712], [2.335, 5.307, 8.821], [7.22, 8.102, 10.359], [6.894, 0.086, 11.404], [6.915, 1.565, 12.114], [8.618, 8.852, 12.454], [0.245, 10.005, 6.311], [4.016, 2.73, 24.696], [3.856, 1.112, 19.478], [1.535, 7.944, 19.211], [1.575, 2.729, 24.757], [0.548, 1.251, 17.09], [2.724, 4.479, 24.331], [9.224, 7.978, 22.742], [1.765, 8.105, 17.208], [0.136, 6.228, 23.232], [9.265, 9.734, 24.693], [6.401, 0.297, 18.162], [4.846, 5.352, 17.979], [10.484, 9.744, 21.045], [5.662, 9.762, 21.032], [1.675, 2.432, 18.372], [9.264, 2.733, 24.695], [6.823, 2.731, 24.75], [2.723, 0.978, 24.33], [6.504, 0.981, 22.932], [5.346, 2.853, 21.117], [7.97, 4.48, 24.324], [5.378, 4.534, 19.716], [1.574, 9.727, 24.756], [0.137, 2.73, 23.227], [9.227, 0.987, 22.739], [4.037, 5.968, 16.365], [2.52, 2.376, 20.161], [9.554, 4.151, 15.136], [3.261, 4.094, 19.789], [7.829, 1.566, 20.112], [2.723, 7.977, 24.333], [4.702, 0.165, 15.902], [10.198, 7.876, 20.164], [5.385, 6.231, 23.222], [6.5, 4.481, 22.933], [7.971, 7.98, 24.325], [0.556, 8.053, 15.603], [7.946, 1.711, 17.867], [3.976, 0.981, 22.745], [3.788, 8.112, 16.793], [6.824, 6.231, 24.748], [4.017, 9.733, 24.702], [7.79, 6.965, 17.966], [3.975, 7.985, 22.746], [6.318, 7.936, 20.556], [7.973, 0.981, 24.322], [1.252, 0.98, 22.941], [0.139, 9.728, 23.226], [0.107, 6.204, 21.032], [5.784, 1.183, 20.128], [2.128, 6.022, 16.927], [5.386, 2.73, 23.224], [7.873, 5.543, 16.552], [9.276, 3.44, 17.754], [0.497, 2.497, 20.953], [1.25, 4.481, 22.945], [1.576, 6.228, 24.763], [4.019, 6.231, 24.699], [5.35, 6.243, 21.076], [6.824, 9.731, 24.75], [7.156, 5.577, 19.302], [9.783, 7.052, 18.258], [9.221, 4.486, 22.74], [3.972, 4.484, 22.743], [9.265, 6.23, 24.704], [9.125, 0.89, 16.3], [1.252, 7.975, 22.944], [5.548, 9.258, 17.071], [5.385, 9.731, 23.227], [9.668, 1.028, 20.628], [8.175, 8.117, 19.934], [6.501, 7.982, 22.934], [1.59, 10.113, 17.058], [2.944, 7.905, 20.824], [2.453, 3.418, 14.578], [5.846, 7.965, 18.666], [10.144, 2.178, 13.603], [0.867, 4.959, 18.809], [6.168, 4.312, 14.17], [7.254, 8.409, 16.511], [4.246, 4.15, 15.534], [2.54, 10.219, 14.288], [1.274, 1.814, 15.354], [4.228, 2.27, 17.145], [9.743, 0.809, 18.684], [10.454, 5.683, 12.731], [2.783, 1.589, 12.664], [6.084, 2.822, 18.691], [8.365, 4.935, 20.861], [7.853, 1.49, 13.411], [10.462, 6.063, 15.386], [6.41, 0.868, 14.923], [9.061, 9.287, 15.028]]}, "structure_after_r2SCAN": {"cell_angstrom": [10.5, 10.5, 30.0], "elements": "O O O O O Si Si O O O O O O O Si O O Si O O O Si Si Si Si O O Si O O O Si O Si O O O O O O O Si O O O Si O Si O O Si Si O O Si O Si O O Si Si O O O Si O Si O O Si O Si O O O O Hf Hf O Hf Hf O O O O O O O O Hf O O Hf Hf O Hf O Hf Hf O O O Hf O Hf Hf O Hf O Hf O O O O Hf O Hf Hf O Hf O Hf O Hf O O O O O O O O O O O O O O O Hf Hf Hf O O O Ag Ag O Sr Sr Sr O O Sr O Sr O Ag O O Ag O Ag Ag Sr", "tags": "000100001100000111100001011101001111100100100110101111101101001110011110211212212211111222212122211111211222112122121222111211122212112221212112111111111111111111111", "positions_angstrom": [[8.595, 2.858, 5.237], [7.49, 2.323, 7.547], [4.572, 2.184, 7.831], [5.016, 6.35, 11.892], [8.938, 7.068, 8.488], [7.246, 3.088, 6.138], [4.482, 1.883, 6.242], [7.182, 4.684, 6.42], [7.278, 2.975, 11.162], [4.655, 10.442, 9.667], [0.291, 10.341, 7.901], [3.583, 8.041, 5.785], [9.866, 8.601, 6.195], [5.073, 6.066, 6.349], [10.054, 2.414, 5.839], [9.599, 3.893, 11.919], [2.462, 6.277, 11.851], [4.098, 1.473, 9.25], [2.527, 0.896, 9.355], [5.875, 2.416, 5.558], [7.478, 7.368, 6.387], [3.532, 6.531, 6.389], [8.811, 2.454, 8.469], [4.983, 7.47, 13.184], [6.568, 6.095, 6.924], [8.886, 3.8, 9.313], [2.488, 8.63, 10.356], [4.06, 2.437, 12.037], [2.935, 6.519, 7.91], [3.495, 4.949, 9.92], [10.207, 0.818, 5.501], [3.209, 9.513, 6.373], [3.925, 4.063, 12.384], [10.185, 9.185, 11.843], [0.35, 10.16, 12.895], [7.609, 3.081, 16.013], [8.976, 1.149, 9.386], [2.65, 5.409, 5.575], [6.499, 6.269, 8.545], [4.416, 2.478, 10.44], [4.184, 0.282, 5.997], [2.167, 3.931, 6.116], [1.215, 6.188, 9.654], [8.343, 9.506, 8.014], [10.048, 2.59, 7.449], [7.685, 6.768, 9.558], [5.516, 2.016, 12.72], [9.527, 10.202, 8.911], [7.951, 5.653, 10.717], [0.786, 3.398, 5.413], [3.785, 5.395, 11.466], [8.887, 4.091, 16.206], [10.038, 9.541, 10.268], [3.661, 8.284, 13.352], [1.675, 7.276, 10.816], [2.064, 4.099, 7.751], [3.12, 9.841, 9.459], [5.387, 6.569, 14.498], [1.741, 9.798, 5.777], [8.461, 4.088, 10.839], [8.673, 8.107, 7.219], [3.147, 9.31, 7.975], [0.41, 7.715, 11.716], [6.219, 8.478, 12.776], [7.214, 9.054, 11.67], [3.262, 2.797, 5.712], [2.335, 5.307, 8.821], [7.257, 8.145, 10.32], [6.966, 0.146, 11.354], [7.001, 1.625, 12.072], [8.674, 8.892, 12.413], [0.245, 10.005, 6.311], [4.338, 2.796, 24.483], [4.124, 1.12, 19.295], [1.792, 8.144, 19.072], [1.896, 2.796, 24.543], [0.764, 1.335, 16.905], [3.045, 4.545, 24.118], [9.546, 8.045, 22.529], [2.007, 8.166, 17.073], [0.457, 6.294, 23.019], [9.586, 9.8, 24.479], [6.718, 0.272, 18.008], [5.177, 5.41, 17.753], [10.738, 9.835, 20.842], [5.943, 9.826, 20.841], [1.937, 2.404, 18.238], [9.586, 2.799, 24.482], [7.144, 2.797, 24.536], [3.044, 1.045, 24.117], [6.825, 1.048, 22.718], [5.643, 2.902, 20.895], [8.291, 4.547, 24.11], [5.678, 4.545, 19.487], [1.896, 9.793, 24.542], [0.459, 2.797, 23.013], [9.548, 1.053, 22.525], [4.226, 6.004, 16.226], [2.827, 2.396, 20.011], [9.902, 4.127, 14.93], [3.558, 4.096, 19.548], [8.096, 1.662, 19.913], [3.045, 8.044, 24.119], [4.957, 0.185, 15.764], [10.461, 7.95, 20.01], [5.707, 6.297, 23.009], [6.821, 4.548, 22.719], [8.292, 8.046, 24.111], [0.838, 8.038, 15.441], [8.177, 1.752, 17.678], [4.298, 1.048, 22.531], [4.018, 8.156, 16.654], [7.145, 6.298, 24.534], [4.338, 9.8, 24.488], [8.076, 6.977, 17.811], [4.296, 8.051, 22.532], [6.566, 7.995, 20.381], [8.294, 1.048, 24.108], [1.573, 1.046, 22.727], [0.46, 9.795, 23.012], [0.426, 6.274, 20.829], [6.06, 1.22, 19.924], [2.348, 6.07, 16.893], [5.707, 2.797, 23.01], [8.316, 5.609, 16.353], [9.626, 3.431, 17.53], [0.786, 2.576, 20.746], [1.571, 4.548, 22.732], [1.898, 6.294, 24.55], [4.341, 6.297, 24.486], [5.699, 6.258, 20.849], [7.146, 9.798, 24.537], [7.497, 5.475, 19.033], [10.073, 7.152, 18.089], [9.542, 4.553, 22.526], [4.294, 4.551, 22.529], [9.586, 6.296, 24.49], [9.366, 0.949, 16.074], [1.573, 8.041, 22.73], [5.822, 9.261, 16.92], [5.707, 9.798, 23.013], [9.938, 1.122, 20.419], [8.424, 8.066, 19.787], [6.823, 8.048, 22.72], [1.773, 10.166, 16.783], [3.232, 8.084, 20.633], [2.222, 4.016, 14.613], [6.129, 7.964, 18.486], [10.42, 2.118, 13.424], [1.093, 4.944, 18.721], [6.314, 4.276, 14.115], [7.496, 8.387, 16.325], [4.31, 4.174, 15.401], [2.754, 10.265, 14.224], [1.58, 1.978, 15.242], [4.289, 2.264, 16.954], [9.96, 0.823, 18.48], [10.903, 5.409, 12.693], [2.847, 1.612, 12.566], [6.301, 2.806, 18.434], [8.669, 4.892, 20.639], [8.022, 1.585, 13.3], [10.773, 6.057, 15.258], [6.714, 0.864, 14.863], [9.339, 9.274, 14.962]]}, "run_times": ["melt and quench of 2 cells with the learned potential PET-MAD, 64 runs (165 atoms): 2,866 to 7,043 s each on 4 vCPUs (AMD EPYC, Intel Xeon).", "r²SCAN relaxation, 124 runs (165 atoms): 115 to 1,288 s each on 16 vCPUs (AMD EPYC, Intel Xeon).", "HSE06 single point, 4 runs (165 atoms): 513 to 999 s each on 16 vCPUs (AMD EPYC, Intel Xeon)."]}